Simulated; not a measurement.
{"formula": "Ba2Zr7O16", "space_group": "R-3", "property": "point defect", "of": {"defect": "Ba vacancy"}, "method": {"name": "r²SCAN supercell at one k-point, searched from several starting structures in PBEsol, corrected for its size, and set against HSE06's band edges", "program": "VASP 6.6.1, with our DFT code for the band edges and the permittivity, and pydefect 0.10.1 for the correction"}, "notes": ["Charges from +4 to −2 were calculated, in a supercell of 75 atoms whose images lie 9.8 Å apart. There, at one mean-value k-point, away from Γ, VASP relaxed 47 defect structures with PBEsol, and then, with r²SCAN, the best at each charge that the defect held. A relaxation stops, often at its first step in the second functional, once it is predicted to gain under 4 meV more in the first or 8 meV in the second, and that gain is counted. One that runs out of steps may have up to 50 meV left. The size correction (after Kumagai and Oba) uses a static permittivity of 21 to 24 by axis.", "At a charge of 0 or above, the vacancy's holes can bond the anions around it in many ways. So further starting structures brought those anions together, or moved one towards the empty site. The most promising new structures, if any, were also relaxed in r²SCAN, and count where it finds them clearly lower. A still lower one isn't ruled out.", "The remaining notes are on the crystal's structure and ground state.", "The gap in r²SCAN is typically 20 to 30% too narrow, by our tests."], "caution": "Some of these results are doubtful; see the notes after them.", "values": {"host_band_gap_eV": 5.42, "stable_charges": null, "transition_levels": [{"charges": "+3/+2", "above_valence_band_eV": null, "below_conduction_band_eV": null}, {"charges": "+2/+1", "above_valence_band_eV": null, "below_conduction_band_eV": null}, {"charges": "+1/0", "above_valence_band_eV": 1.38, "below_conduction_band_eV": 4.05}, {"charges": "0/-2", "above_valence_band_eV": 1.4, "below_conduction_band_eV": 4.03}], "formation_energy_with_fermi_level_at_valence_band_top_eV": {"+3": -0.11, "+2": null, "+1": 1.37, "0": 2.75, "-2": 5.54}, "formation_energy_with_fermi_level_in_mid_gap_eV": 0.12, "growth_for_these_energies": {"favours_the_defect": "most", "chemical_potentials_from_elements_at_0_K_eV": {"Ba": -5.65}, "in_equilibrium_with": ["the phases into which the crystal would decompose, in its place", "O₂ gas at 1000 K and 1 bar", "solid ZrO₂ from the Materials Project", "solid BaZrO₃ from the Materials Project"]}, "opposite_growth": {"chemical_potentials_from_elements_at_0_K_eV": {"Ba": -1.34}, "in_equilibrium_with": ["the phases into which the crystal would decompose, in its place", "solid ZrO₂ from the Materials Project", "solid BaZrO₃ from the Materials Project", "solid ZrO (structure by analogy)"], "adds_to_formation_energy_eV": 4.32}, "unpaired_electrons": {"+3": 1, "+1": 1, "0": 0, "-2": 0}, "capture_of_a_carrier": {"charge_before": 1, "captures": "electron", "zero_phonon_line_eV": 4.05, "relaxation_energy_eV": 1.4, "mean_phonon_energy_meV": 80, "huang_rhys_factor": 17.5, "classical_barrier_to_nonradiative_capture_eV": 1.25, "emission_peak_if_radiative_eV": 2.64, "emission_width_at_300_K_eV": 0.83}}, "structure": {"cell": {"a": 6.479, "c": 27.197}, "sites": [["Ba", "6c", 0, 0, 0.3337], ["Zr", "3a", 0, 0, 0], ["Zr", "18f", 0.0021, 0.3689, 0.8837], ["O", "6c", 0, 0, 0.2342], ["O", "6c", 0, 0, 0.4315], ["O", "18f", 0.0054, 0.2693, 0.9551], ["O", "18f", 0.0132, 0.2889, 0.1374]], "relaxed_in": "r²SCAN", "starting_structure": "a calculated one from the Materials Project"}, "ground_state": {"method": "r²SCAN", "program": "our DFT code", "energy_above_hull_meV_per_atom": 34, "magnetic_order": "none"}, "notes_on_the_results": {"notes": ["Aligned by the mean electrostatic potential, HSE06's valence-band top lies 0.71 eV below r²SCAN's, and its conduction-band bottom 0.41 eV above r²SCAN's, whose gap is 4.30 eV with the supercell's settings. Unless it is said below, a deep level stays put while those edges move, so its depth changes by that edge's shift.", "The level (+2/+1) isn't given: a further electron may well be held like the one before it, but this method can't show how deeply. Whatever that state's energy, the charges +3 and +1 cross 0.74 eV above the valence-band top and 4.69 eV below the conduction-band bottom. The charge of +1 may not be stable at all, since the state at a charge of +2 may lie lower. The level (0/−2) takes more than one electron at once (negative U), and there the charge −1 lies 0.26 eV higher with its hole self-trapped (and its self-interaction taken out).", "At a charge of −2, its 8 nearest O (at first 2.66 to 2.71 Å away) move about 0.1 Å outwards. At a charge of 0, one O atom nearby moves 1.8 Å, and then has 1 O at 1.51 Å. At a charge of +1, with one unpaired electron and 89% of the atoms' spin on two O, one O atom nearby moves 1.8 Å, and then has 1 O at 1.35 Å. At a charge of +3, with one unpaired electron and 89% of the atoms' spin on two O, one O atom nearby moves 1.8 Å, and then has 1 O at 1.35 Å, while one other O atom moves 1.1 Å, and 4 atoms have between them formed 2 O–O bonds of 1.35 to 1.48 Å.", "These energies put the crystal 34 meV per atom above its competing phases of other formulas, so it is taken as level with them, which narrows the chemical potentials' range or fixes them.", "At a charge of +1 the defect can capture an electron from the conduction-band bottom, which frees 4.05 eV. The atoms then move, by 2.8 amu^½ Å in mass-weighted distance, and give 1.40 eV to phonons, so the emission peaks at 2.64 eV. Of that relaxation, 0.32 eV is the correction for the cell's size, mostly for the ions' polarisation beyond it. The motion and its forces are only those within the cell. By the forces that set off that motion, the phonons' mean energy is 80 meV, and so the Huang–Rhys factor is 18. That makes the band 0.79 eV wide at half its height in the cold, and 0.83 eV at 300 K. The two states' parabolas cross 1.2 eV up, which is the classical barrier to capture without light. Any error in HSE06's gap passes into these energies. Stiff modes rule the phonons' mean energy, so the Huang–Rhys factor is a lower bound. The electron is taken from its band's edge, though by this method it first traps itself in this crystal, by perhaps 0.23 eV, which would lower the zero-phonon line by as much. In our tests in GaN, this method's emission peaks were 0.15 to 0.9 eV too low.", "These further numbers aren't settled. A state at a charge of +2 isn't counted, since this method can't put a further, loosely held hole on the same footing as the trapped first one. If it is counted, then by r²SCAN's own states, at +4, +3, +2, +1, 0, −1 and −2, without the trapped one, (+3/+2) lies 0.71 eV above the valence-band top, and (+2/+1) lies 0.77 eV above the valence-band top.", "There is only a bound on the energy at a charge of +2, so the levels on either side aren't settled. With the Fermi level at the valence-band top, Zr on Ba's site and a distant vacancy of Zr together cost 1.1 eV less, so there this vacancy may turn into such a pair.", "These numbers aren't settled, and are only for information. The charges that came out stable are +3, +1, 0 and −2. With the Fermi level at the valence-band top, the formation energy came out at 5.07 eV or less at a charge of +2. A bound isn't a run's energy, but that of the next charge with a weakly bound carrier added. Counted from the valence-band top, the runs put the level (+3/+1) at 0.74 eV.", "With the Fermi level at the valence-band top, the formation energy is 4.40 eV at a charge of −1. By these runs that charge is never stable.", "O₂ is taken as no richer than at 1000 K and 1 bar, and all else is at 0 K. With the Fermi level less than 0.04 eV above the valence-band top, or less than 2.65 eV below the conduction-band bottom, its energy is below zero, so it would form until it had pushed the Fermi level back.", "Only the nearest neighbours are listed, so longer bonds may be left out. HSE06 often makes so wide a gap too narrow, by a few tenths of an eV or, in the widest, by over 2 eV, so levels may lie further from one edge or both than is given, and one just inside the true gap may be missed. The edges' error also passes into the formation energies of charged states, and of those with a shallow or localised carrier."], "on_the_method": {"known_error": "This sort of defect wasn't checked systematically, but donors' levels deeper than 0.1 eV were 0.4 eV from measured ones on average, and anion vacancies' 0.6 eV; formation energies were 0.5 eV off for Schottky and Frenkel pairs, nearly all in halides, and a like calculation of neutral oxygen vacancies was 0.8 eV off."}}, "run_times": {"this_property": ["Our DFT code, r²SCAN single point (25 atoms, 32 k-points): 13 s on 4 vCPUs (Intel Xeon Platinum 8259CL).", "Our DFT code, HSE06 single point with band energies (25 atoms, 25 k-points, bands at 4 k-points): 82 s on 16 vCPUs (AMD EPYC).", "Our DFT code, r²SCAN single point with band energies (25 atoms, 81 k-points, bands at 4 k-points): 16 s on 4 vCPUs (AMD EPYC).", "Our DFT code, r²SCAN DFPT Γ-point phonons, permittivity and Born charges with their ground state (25 atoms, 32 k-points, further k-points of its own for the field's response): 55 s on 16 vCPUs (Intel Xeon).", "pydefect, finite-size charge corrections, 55 runs: 1 to 6 s each on 4 vCPUs (AMD EPYC), summing to 2.3 min.", "Its runs, timed or not, include those on the perfect crystal, and any on an element, but not those behind its hull of competing phases."]}}